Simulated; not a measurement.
{"formula": "Y4ZrSb5", "space_group": "I4/m", "property": "optical response and colour of a metal", "method": {"name": "r²SCAN+rVV10", "program": "dft", "known_error": "In our tests on 21 metals, its reflectance near 633 nm missed the measured one by 4 percentage points in the median, but by 19 to 28 in copper, TiN and AuAl₂, and in an earlier test by 38 in VN."}, "notes": ["The spectrum is that of independent particles, without local fields or spin–orbit coupling. The free electrons' damping isn't calculated, but taken as 0.1 eV. The transitions between bands are smeared by 0.1 eV, and their lifetimes, which would smooth peaks and dips, are left out.", "A reflectance is a flat surface's at normal incidence, and the colour is that of its mirror reflection in daylight. They and ε are means over polarisations. The film is free-standing and has that mean ε, and the sunlight is AM1.5G. The sphere is far smaller than the wavelength, and a value for a range is a mean over photon energy.", "The lowest plasmon is taken as the first energy at which ε₁ rises through zero with an ε₂ under 2, or under 5 if that zero is sharp. The strongest peak of energy loss can lie far higher. Over 8 eV ε₁ often grazes zero, so the plasmon can be many eV wide, and another zero could have counted. Its energy hasn't been tested against measurement."], "structure": {"cell": {"a": 9.64, "c": 6.099}, "sites": [["Y", "8h", 0.1987, 0.4037, 0], ["Zr", "2a", 0, 0, 0], ["Sb", "2b", 0, 0, 0.5], ["Sb", "8h", 0.0985, 0.7086, 0]], "relaxed_in": "r²SCAN+rVV10", "starting_structure": "a calculated one from the Alexandria database"}, "values": {"unscreened_plasma_energy_of_free_electrons_eV": 3.05, "least_unscreened_plasma_energy_over_polarisations_eV": 3.0, "polarisation_of_plasmon_and_onset": "none, as they are those of the mean ε", "lowest_plasmon_eV": 15.36, "interband_onset_eV": null, "reflectance_percent": {"450 nm": 40, "550 nm": 42, "633 nm": 41, "650 nm": 41}, "permittivity_at_633_nm": {"ε1": 9.3, "ε2": 13}, "interband_ε2": {"0.5 eV": 12, "0.75 eV": 8.8, "1 eV": 9.1, "1.25 eV": 9.2, "1.5 eV": 10, "2 eV": 13, "3 eV": 12, "5 eV": 9.9}, "colour_CIELAB": {"L*": 71, "a*": -1, "b*": 1, "C*": 2}, "sunlight_absorbed_by_an_opaque_piece_percent": 59, "daylight_through_a_10_nm_film_percent": 31, "width_of_hyperbolic_range_eV": 0.0, "absorption_of_a_small_sphere_in_water_um2_per_um3": {"400 to 700 nm": 13, "700 to 1350 nm": 5.9}, "mean_interband_ε2_from_800_to_2500_nm": 9.5}, "ground_state": {"method": "r²SCAN+rVV10", "program": "dft", "energy_above_hull_meV_per_atom": 33, "magnetic_order": "none"}, "notes_on_the_results": {"notes": ["The free electrons' plasma energy is 3.05 eV (3.0 across c and 3.2 along c). The mean ε₁ first rises through zero at 0.79 eV, but with an ε₂ of 11 that is too damped to count as a plasmon. The lowest zero that is sharp, or has little loss, is the plasmon at 15.36 eV.", "Up to 8 eV, the mean ε₂ of the transitions between bands has local peaks of 14 at 2.3 eV and 7.1 at 7.1 eV. It is already over 1 at 0.3 eV, the lowest energy that is looked at, so no onset is given. A clear window, in which it stays under 1 just above the plasmon, is looked for only where the plasmon lies under 5 eV.", "Between 0.5 and 5 eV, a small sphere of it in water absorbs with its most prominent peak at 0.76 eV, where its cross-section for each volume is 7.0 μm² per μm³ and ε is −2.0 + 11i for the polarisation that absorbs most. By 5 eV that cross-section has risen further, to 48. The sphere's plasmon needs ε₁ near −3.5 and a small ε₂.", "From 4.82 eV to 5.06 eV, ε₁ is negative for one polarisation and positive for another, and that is the widest of several such stretches. But to count as hyperbolic it has to be larger in size than ε₂ in both, and no such range is 0.05 eV wide. Within that stretch it comes nearest at 4.91 eV, where ε is 0.28 + 9.8i across c and −0.32 + 10i along c."]}, "run_times": {"this_property": ["r²SCAN+rVV10 single point with independent-particle optics (10 atoms, 256 k-points, 128-point k-mesh for the optics, 171 bands, k·p interpolation between the k-points): 38 s on 16 vCPUs (AMD EPYC)."]}}